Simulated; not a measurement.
{"formula": "Zn2NiTeO6", "space_group": "C2/c", "property": "dielectric response", "method": {"name": "r²SCAN+U (U = 2.4 eV on Ni) finite displacements for the vibrations and the Born charges, by forces and Berry phases, and HSE06 perturbation theory for the electronic permittivity, at 0 K, in its magnetic order", "program": "dft", "known_error": "In our tests of this method on magnetic insulators in which HSE06 gave a value, most of them with a U, the electronic permittivity was typically 5% from the measured one (12 crystals, whose mean errors reached 10%), and the static one typically 7% (15, many measured at room temperature, whose mean errors reached 21%)."}, "notes": ["Perturbation theory here doesn't take r²SCAN with spin, so the electronic permittivity is HSE06's, on the same structure.", "The indices and the reflectance, at normal incidence, hold well below the gap and above the vibrations, and the polarisability is by Clausius and Mossotti's relation. A single permittivity is a mean over directions, and the single index and the reflectance follow from the mean electronic permittivity. The principal indices are listed lowest first, and the birefringence is their spread.", "Tensors have x along a and y in the plane of a and b, and a Born tensor is that of the atom at its site's listed position, with a row for each direction of the field. An element's sites are numbered in the structure's order.", "The listed frequencies are harmonic, at Γ and transverse, with each degenerate set given once. Stability away from Γ wasn't calculated.", "The values leave out spin–orbit coupling.", "The remaining notes are on the crystal's structure and ground state.", "In our tests on oxides of divalent Mn or Ni, the gap in r²SCAN with a U was mostly too narrow, by up to 1.8 eV.", "r²SCAN+U can choose the wrong magnetic order, or give one to a crystal that really has none."], "caution": "Some of these results are doubtful; see the notes after them.", "values": {"static_permittivity": 12.4, "electronic_permittivity": 4.06, "ionic_permittivity": 8.36, "refractive_index": 2.02, "principal_refractive_indices": [1.967, 2.039, 2.04], "birefringence": 0.074, "reflectance_below_the_gap": 0.113, "electronic_polarisability_Å3_per_formula_unit": 13.1, "static_permittivity_tensor": [[15.6, 0, -0.15], [0, 12.1, 0], [-0.15, 0, 9.6]], "electronic_permittivity_tensor": [[3.94, 0, -0.13], [0, 4.16, 0], [-0.13, 0, 4.08]], "born_charges_e": [{"site": "Zn", "mean": 2.46, "tensor": [[2.62, 0.05, 0.09], [0.05, 2.5, -0.18], [0.09, 0.03, 2.25]]}, {"site": "Ni", "mean": 1.78, "tensor": [[1.3, 0, -0.26], [0, 1.85, 0], [-0.32, 0, 2.2]]}, {"site": "Te", "mean": 5.13, "tensor": [[4.89, 0, -0.4], [0, 5.34, 0], [-0.39, 0, 5.15]]}, {"site": "O1", "mean": -1.88, "tensor": [[-1.6, -0.3, 0.01], [-0.11, -2.08, -0.24], [0.04, -0.32, -1.96]]}, {"site": "O2", "mean": -1.96, "tensor": [[-1.58, 0.61, -0.3], [0.57, -2.17, 0.46], [-0.22, 0.37, -2.13]]}, {"site": "O3", "mean": -2.07, "tensor": [[-2.53, 0, 0.52], [0.17, -1.84, 0.06], [0.45, 0.1, -1.83]]}], "infrared_active_frequencies_cm-1": [109, 137, 144, 151, 174, 209, 213, 255, 255, 290, 299, 348, 354, 387, 413, 425, 434, 447, 497, 498, 511, 533, 561, 592, 626, 704, 721], "permittivity_that_each_adds": [0.58, 0.23, 1.43, 0.86, 0.6, 0.17, 0.66, 0.08, 0.1, 0.01, 0.02, 0.07, 0.14, 0.38, 0.51, 0.85, 0.26, 0.45, 0.02, 0.21, 0.06, 0.26, 0.03, 0.14, 0.06, 0.11, 0.08], "other_optical_frequencies_cm-1": [87, 111, 116, 120, 132, 170, 179, 225, 246, 248, 256, 272, 319, 325, 353, 377, 401, 413, 426, 459, 490, 506, 512, 537, 557, 579, 631, 641, 667, 717], "highest_polar_longitudinal_frequency_cm-1": 764}, "structure": {"cell": {"a": 10.149, "b": 8.578, "c": 5.352, "beta": 111.36}, "sites": [["Zn", "8f", 0.2048, 0.091, 0.3667], ["Ni", "4e", 0, 0.4126, 0.25], ["Te", "4e", 0, 0.7572, 0.25], ["O", "8f", 0.1066, 0.4073, 0.9898], ["O", "8f", 0.1155, 0.087, 0.9783], ["O", "8f", 0.1243, 0.2591, 0.5375]], "relaxed_in": "r²SCAN+U (U = 2.4 eV on Ni)", "starting_structure": "a calculated one from the Alexandria database"}, "ground_state": {"method": "r²SCAN+U", "program": "dft", "energy_above_hull_meV_per_atom": 46, "magnetic_order": "ferromagnetic", "kind_of_order_is_decided_in_this_method": false}, "notes_on_the_results": {"notes": ["Of the 8.36 that the ions add to the mean permittivity, 1.43 comes from the vibration at 144 cm⁻¹ (kinetic energy 51% Zn, 28% O and 18% Ni), 0.86 from that at 151 cm⁻¹ (56% Zn, 24% O and 14% Ni) and 0.85 from that at 425 cm⁻¹ (85% O). The lowest vibration that adds 0.1 or more is at 109 cm⁻¹ (78% Zn and 12% O), and adds 0.58. The polar vibrations' mean frequency, weighted by what each adds and taken over inverse squares, is 192 cm⁻¹.", "The lowest optical vibration's kinetic energy is 95% Zn, and the highest one's 96% O.", "Where the gap without exact exchange is narrow or closed, as it is here, HSE06's electronic permittivity can be far off.", "The structure's symmetry forbids piezoelectricity.", "For comparison, the crystal was relaxed again and calculated wholly in PBEsol, with a U of 6.2 eV on Ni. Its volume there is 0.3% larger. Its gap on the k-mesh is then 0.70 eV. That gives a mean electronic permittivity of 5.03 and a static one of 14.0, with the lowest vibration at 83 cm⁻¹. That relaxation, and any run in PBEsol with phonons or Berry phases, count in this record's times, but not in its values.", "The remaining notes are on the crystal's structure and ground state.", "The magnetic order is undecided, since the lowest states are too close to rank with confidence.", "The gap depends on the order: in r²SCAN+U and on the same k-points, another state, with opposed spins and no net moment, has a gap that is 0.07 eV wider."]}, "run_times": {"this_property": ["r²SCAN+U finite-difference Γ-point phonons with their ground state (20 atoms, 108 k-points, spin-polarised): 17 min on 16 vCPUs (Intel Xeon).", "r²SCAN+U single point with Berry-phase polarisation, 31 runs (20 atoms, 252 k-points, spin-polarised): 34 s to 1.9 min each on 16 vCPUs, summing to 46 min.", "HSE06 single point (20 atoms, 36 k-points, spin-polarised): 48 s on 16 vCPUs (Intel Xeon).", "HSE06 DFPT permittivity and Born charges with their ground state (20 atoms, 36 k-points, further k-points of its own for the field's response, spin-polarised): 20 min on 32 vCPUs (Intel Xeon).", "PBEsol+U single point (20 atoms, 45 k-points, spin-polarised): 18 s on 4 vCPUs (AMD EPYC).", "PBEsol+U single point, 2 runs (20 atoms, spin-polarised): 15 s (175 k-points) and 18 s (240 k-points) on 16 vCPUs (AMD EPYC).", "PBEsol+U relaxation (20 atoms, 96 k-points, spin-polarised, 6 steps): 18 s on 16 vCPUs (AMD EPYC).", "PBEsol+U single point with band energies, 2 runs (20 atoms, 175 k-points, spin-polarised): 14 s (bands at 15 k-points) and 30 s (bands at 172 k-points) on 16 vCPUs (AMD EPYC).", "PBEsol+U DFPT Γ-point phonons, permittivity and Born charges with their ground state (20 atoms, 108 k-points, further k-points of its own for the field's response, spin-polarised): 5.6 min on 16 vCPUs (Intel Xeon).", "Together these used 30 vCPU-hours."]}}